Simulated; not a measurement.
{"formula": "Zn3SeS2", "space_group": "Cc", "property": "point defect", "of": {"defect": "S on Zn's site", "site": ["Zn", "4a", 0.0183, 0.4102, 0.0132]}, "method": {"name": "r²SCAN supercell at one k-point, searched from several starting structures in PBEsol, corrected for its size, and set against HSE06's band edges", "program": "VASP 6.6.1, with our DFT code for the band edges and the permittivity, and pydefect 0.10.1 for the correction", "known_error": "This sort of defect wasn't checked systematically, but donors' levels deeper than 0.1 eV were 0.4 eV from measured ones on average, and anion vacancies' 0.6 eV; formation energies were 0.5 eV off for Schottky and Frenkel pairs, nearly all in halides, and a like calculation of neutral oxygen vacancies was 0.8 eV off."}, "notes": ["Charges from +4 to −2 were calculated, in a supercell of 48 atoms whose images lie 10.3 Å apart. There, at one mean-value k-point, away from Γ, VASP relaxed 29 defect structures with PBEsol, and then, with r²SCAN, the best at each charge that the defect held. A relaxation stops, often at its first step in the second functional, once it is predicted to gain under 4 meV more in the first or 8 meV in the second, and that gain is counted. One that runs out of steps may have up to 50 meV left. The size correction (after Kumagai and Oba) uses a static permittivity of 8.9. Of three sites it is on the one that is lowest at a charge of +4, by 0.27 and 0.29 eV in PBEsol. Its other charges were started only there, and on another site its levels may differ.", "The remaining notes are on the crystal's structure and ground state.", "The gap in r²SCAN is typically 20 to 30% too narrow, by our tests."], "caution": "Some of these results are doubtful; see the notes after them.", "structure": {"cell": {"a": 6.712, "b": 11.63, "c": 6.71, "beta": 109.46}, "sites": [["Zn", "4a", 0, 0.0828, 0], ["Zn", "4a", 0.0152, 0.2437, 0.5009], ["Zn", "4a", 0.0183, 0.4102, 0.0132], ["Se", "4a", 0.386, 0.0848, 0.1288], ["S", "4a", 0.3857, 0.2524, 0.6301], ["S", "4a", 0.3865, 0.417, 0.1297]], "relaxed_in": "r²SCAN", "starting_structure": "a calculated one from the Alexandria database"}, "values": {"host_band_gap_eV": 2.98, "stable_charges": [2, 1, 0, -1, -2], "transition_levels": [{"charges": "+2/+1", "above_valence_band_eV": 0.09, "below_conduction_band_eV": 2.9}, {"charges": "+1/0", "above_valence_band_eV": 0.68, "below_conduction_band_eV": 2.3}, {"charges": "0/-1", "above_valence_band_eV": 1.75, "below_conduction_band_eV": 1.23}, {"charges": "-1/-2", "above_valence_band_eV": 2.01, "below_conduction_band_eV": 0.97}], "formation_energy_with_fermi_level_at_valence_band_top_eV": {"+2": 2.01, "+1": 2.1, "0": 2.78, "-1": 4.53, "-2": 6.54}, "formation_energy_with_fermi_level_in_mid_gap_eV": 2.78, "growth_for_these_energies": {"favours_the_defect": "most", "chemical_potentials_from_elements_at_0_K_eV": {"S": -0.26, "Zn": -1.7}, "in_equilibrium_with": ["the phases into which the crystal would decompose, in its place", "elemental Se", "solid ZnS from the Materials Project", "solid ZnSe from the Materials Project"]}, "opposite_growth": {"chemical_potentials_from_elements_at_0_K_eV": {"S": -1.96, "Zn": 0.0}, "in_equilibrium_with": ["the phases into which the crystal would decompose, in its place", "elemental Zn", "solid ZnS from the Materials Project"], "adds_to_formation_energy_eV": 3.4}, "unpaired_electrons": {"+2": 0, "+1": 1, "0": 0, "-1": 1, "-2": 0}, "capture_of_a_carrier": {"charge_before": -1, "captures": "hole", "zero_phonon_line_eV": 1.75, "relaxation_energy_eV": 0.93, "mean_phonon_energy_meV": 12, "huang_rhys_factor": 79.7, "classical_barrier_to_nonradiative_capture_eV": 0.18, "emission_peak_if_radiative_eV": 0.82, "emission_width_at_300_K_eV": 0.52}}, "ground_state": {"method": "r²SCAN", "program": "our DFT code", "energy_above_hull_meV_per_atom": 6, "magnetic_order": "none"}, "notes_on_the_results": {"notes": ["Aligned by the mean electrostatic potential, HSE06's valence-band top lies 0.40 eV below r²SCAN's, and its conduction-band bottom 0.21 eV above r²SCAN's, whose gap is 2.37 eV with the supercell's settings. Unless it is said below, a deep level stays put while those edges move, so its depth changes by that edge's shift.", "At a charge of +2, it has 2 Se at 2.40 Å and 2 S at 2.46 Å, where Zn had 2 S at 2.33 Å and 2 Se at 2.44 Å. At a charge of +1, with one unpaired electron and 83% of the atoms' spin on one Se and one S, it has 2 S at 2.30 to 2.49 Å and 2 Se at 2.38 to 2.95 Å, where Zn had 2 S at 2.33 Å and 2 Se at 2.44 Å, and lies 0.5 Å off the site. At a charge of 0, it has 2 Se at 2.41 Å and 1 S at 2.41 Å, where Zn had 2 S at 2.33 Å and 2 Se at 2.44 Å (of which 1 S is now 3.20 Å away), and lies 0.9 Å off the site. At a charge of −1, with one unpaired electron and 68% of the atoms' spin on one S and one Se, it has 1 S at 2.08 Å and 1 Zn at 2.44 Å, where Zn had 2 S at 2.33 Å and 2 Se at 2.44 Å (of which 2 Se are now 2.89 to 3.37 Å away and 1 S is now 2.86 Å away), and lies 1.3 Å off the site, and one S atom has moved 0.8 Å away from the defect's site. At a charge of −2, it has 1 S at 2.09 Å and 1 Zn at 2.28 Å, where Zn had 2 S at 2.33 Å and 2 Se at 2.44 Å (of which 2 Se are now 3.27 to 3.43 Å away and 1 S is now 2.86 Å away), and lies 1.5 Å off the site, and one S atom has moved 1.0 Å away from the defect's site.", "These energies put the crystal 6 meV per atom above its competing phases of other formulas, which is within the functional's error, so it is taken as level with them, which narrows the chemical potentials' range or fixes them.", "At a charge of −1 the defect can capture a hole from the valence-band top, which frees 1.75 eV. The atoms then move, by 10.5 amu^½ Å in mass-weighted distance, and give 0.93 eV to phonons, so the emission peaks at 0.82 eV. Of that relaxation, 0.09 eV is the correction for the cell's size, mostly for the ions' polarisation beyond it. The motion and its forces are only those within the cell. By the forces that set off that motion, the phonons' mean energy is 12 meV, and so the Huang–Rhys factor is 80. That makes the band 0.24 eV wide at half its height in the cold, and 0.52 eV at 300 K. The two states' parabolas cross 0.18 eV up, which is the classical barrier to capture without light. Any error in HSE06's gap passes into these energies. Stiff modes rule the phonons' mean energy, so the Huang–Rhys factor is a lower bound. In our tests in GaN, this method's emission peaks were 0.15 to 0.9 eV too low.", "That near the valence-band top, and at so high a charge, (+2/+1) may not lie in the gap at all, given the error of the correction for the cell's size.", "The level (+2/+1) lies inside r²SCAN's own valence band, and would leave the gap if it moved with that edge to HSE06's. Only the nearest neighbours are listed, so longer bonds may be left out. HSE06 often makes so wide a gap too narrow, by a few tenths of an eV or, in the widest, by over 2 eV, so levels may lie further from one edge or both than is given, and one just inside the true gap may be missed. The edges' error also passes into the formation energies of charged states, and of those with a shallow or localised carrier."]}, "run_times": {"this_property": ["Our DFT code, r²SCAN single point (12 atoms, 36 k-points): 7 s on 4 vCPUs (Intel Xeon 6975P-C).", "Our DFT code, HSE06 single point with band energies (12 atoms, 36 k-points, bands at 1 k-point): 80 s on 16 vCPUs (AMD EPYC).", "Our DFT code, r²SCAN single point with band energies (12 atoms, 100 k-points, bands at 4 k-points): 27 s on 4 vCPUs (AMD EPYC).", "Our DFT code, r²SCAN DFPT Γ-point phonons, permittivity and Born charges with their ground state (12 atoms, 4×4×4 k-mesh, further k-points of its own for the field's response): 79 s on 16 vCPUs (AMD EPYC).", "pydefect, finite-size charge corrections, 28 runs: 2 to 3 s each on 4 vCPUs, summing to 58 s.", "Its runs, timed or not, include those on the perfect crystal, and any on an element, but not those behind its hull of competing phases."]}}